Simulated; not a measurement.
{"formula": "ZrPd2In2", "space_group": "Pmmn", "property": "orbital make-up of the electronic states", "method": {"name": "r²SCAN, with Löwdin's projections of the states", "program": "our DFT code", "known_error": "In our tests on 61 crystals, our DFT code and VASP agreed within 0.05 eV on a centre and 1 point on a share nine times in ten, but another choice of orbitals often changes a share by 10 to 60% of itself, and typically moves a centre by 0.1 eV, or by 0.3 for an early metal's d and 0.7 for a metal's p."}, "notes": ["Our DFT code projects the states on free atoms' orbitals, made orthogonal by Löwdin's method, and our own script averages over energy, so counts and shares are approximate.", "A shell's centre is the mean energy of the middle 80% of its filled states, over all its element's atoms, and its marks are the means around their 10% and 90% points. Its count includes its share of the bonds, so a formally empty shell has one too.", "Energies are from the Fermi level, and states are counted down to −12 eV, or −17 for Zr 4d, In 5s and In 5p. A shell may have gaps between its marks, so its centre is a mean and needn't be a level. Weight in a distant band can pull a mark far out, and the centre too.", "Densities of states are of both spins, and are converged to about 5%, except beside narrow peaks and in dips. Those at the Fermi level are averaged over about 0.1 eV, so beside a steep edge they take in its tail.", "The rest of the states lies in shells that aren't named, such as most elements' outer s, or in no orbital, as between the atoms. Most metals' empty p shells aren't projected on, so their neighbours' counts and shares take in part of that weight.", "These states are calculated without spin–orbit coupling, which would split In 5p."], "structure": {"origin_choice": 2, "cell": {"a": 4.586, "b": 4.597, "c": 9.601}, "sites": [["Zr", "2a", 0.25, 0.25, 0.1746], ["Pd", "2b", 0.25, 0.75, 0.3306], ["Pd", "2b", 0.25, 0.75, 0.9926], ["In", "2a", 0.25, 0.25, 0.5046], ["In", "2a", 0.25, 0.25, 0.8281]], "relaxed_in": "r²SCAN", "starting_structure": "a calculated one from the Alexandria database"}, "values": {"filled_shells": {"Zr 4d": {"electrons_per_atom": 2.8, "centre_eV": -2.35, "lower_mark_eV": -5.3, "upper_mark_eV": -0.3}, "Pd 4d": {"electrons_per_atom": 9.2, "centre_eV": -3.56, "lower_mark_eV": -4.7, "upper_mark_eV": -2.3}, "In 5s": {"electrons_per_atom": 1.1, "centre_eV": -5.81, "lower_mark_eV": -7.9, "upper_mark_eV": -1.7}, "In 5p": {"electrons_per_atom": 2.2, "centre_eV": -2.72, "lower_mark_eV": -6.1, "upper_mark_eV": -0.4}}, "states_at_the_fermi_level_per_eV_per_atom": 0.41, "mean_states_per_eV_per_atom_in_ranges_from_the_fermi_level": {"−1.5 to 0 eV": 0.56, "−0.3 to 0 eV": 0.51, "0 to 0.3 eV": 0.35, "0 to 1.5 eV": 0.42}, "shares_at_the_fermi_level_percent": {"Zr 4d": 41, "In 5p": 31, "Pd 4d": 19, "In 5s": 3, "the rest": 7}, "states_at_the_fermi_level_per_eV_per_atom_of_its_element": {"Zr 4d": 0.83, "Pd 4d": 0.19, "In 5s": 0.031, "In 5p": 0.31}}, "ground_state": {"method": "r²SCAN", "program": "our DFT code", "energy_above_hull_meV_per_atom": 43, "magnetic_order": "none"}, "notes_on_the_results": {"notes": ["Within 1.5 eV of the Fermi level the density of states, per eV and atom and averaged over about 0.1 eV, is highest (0.80) at −0.65 eV. It stays above half of that from −1.28 to +0.03 eV. Within 1.5 eV of the Fermi level it is lowest (0.21) at +0.40 eV."]}, "run_times": {"this_property": ["Our DFT code, r²SCAN single point with density of states (10 atoms, 256 k-points, 1,372-point k-mesh for the density of states): 30 s on 16 vCPUs (AMD EPYC)."]}}